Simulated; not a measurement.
{"formula": "SnS2", "space_group": "Fd-3m", "property": "point defect", "of": {"defect": "Al on Sn's site"}, "method": {"name": "DD-RSH-CAM supercell at one k-point, with the atoms held where r²SCAN left them after a search in PBEsol, and corrected for its size", "program": "VASP 6.6.1, with our DFT code for the band gap and the permittivities, and pydefect 0.10.1 for the correction", "known_error": "Four deep acceptors' levels were 0.4 to 1.2 eV deeper than measured."}, "notes": ["Charges from +1 to −1 were calculated, in a supercell of 48 atoms whose images lie 10.4 Å apart. There, at one mean-value k-point, away from Γ, VASP relaxed eleven defect structures with PBEsol, and then, with r²SCAN, the best at each charge that the defect held. A relaxation stops, often at its first step in the second functional, once it is predicted to gain under 4 meV more in the first or 8 meV in the second, and that gain is counted. One that runs out of steps may have up to 50 meV left. The size correction (after Kumagai and Oba) uses a static permittivity of 12.6.", "VASP then ran DD-RSH-CAM on four of the defect's structures and on the perfect cell, with the atoms held. Those are the states that were stable in r²SCAN or might become so, and the hybrid hasn't tested any other charge. The valence-band top is the perfect cell's highest level, moved by r²SCAN's step from its k-point to the true top, and the gap of 2.5 eV is DD-RSH-CAM's by our DFT code. These values leave out spin–orbit coupling, which hardly changes the ground state's gap. DD-RSH-CAM's share of exact exchange falls from 100% at short range to 16% at long range, which is the inverse of the crystal's electronic permittivity, and is half way between at 0.4 Å.", "This Al has no valence electron left to give once the defect's charge is −1, so at +1 the further holes are on the host's atoms. Only the nearest neighbours are listed, so longer bonds may be left out.", "The remaining notes are on the crystal's structure and ground state.", "The gap in r²SCAN is typically 20 to 30% too narrow, by our tests."], "caution": "Some of these results are doubtful; see the notes after them.", "structure": {"origin_choice": 2, "cell": {"a": 10.44}, "sites": [["Sn", "16c", 0, 0, 0], ["S", "32e", 0.2469, 0.2469, 0.2469]], "relaxed_in": "r²SCAN", "starting_structure": "a calculated one from the Materials Project"}, "values": {"host_band_gap_eV": 2.51, "stable_charges": [1, -1], "transition_levels": [{"charges": "+1/-1", "above_valence_band_eV": 0.92, "below_conduction_band_eV": 1.58}]}, "ground_state": {"method": "r²SCAN", "program": "our DFT code", "energy_above_hull_meV_per_atom": 0, "magnetic_order": "none"}, "notes_on_the_results": {"notes": ["As the Fermi level rises through the gap, the defect's charge goes from +1 to −1. (+1/−1) lies 0.92 eV above the valence-band top and 1.58 eV below the conduction-band bottom. It takes more than one electron at once (negative U), and there the charge 0 lies 0.14 eV higher.", "Counting from the valence-band top, the study from r²SCAN's energies, in HSE06's gap of 2.1 eV, has (+1/0) unsettled at 0.49 eV; (0/−1) at 0.71 eV. That puts (0/−1) 1.36 eV below HSE06's conduction-band bottom. That study's energy at a charge of 0 isn't plain r²SCAN's, whose self-interaction tends to spread a carrier. The trapped hole's energy is taken from its orbital, as calculated in the same structure without that carrier.", "At a charge of −1, it has 6 S at 2.47 Å, where Sn had 6 S at 2.58 Å. At a charge of +1, it has 6 S at 2.30 to 2.55 Å, where Sn had 6 S at 2.58 Å, and lies 0.5 Å off the site, and 2 S atoms have moved 0.7 Å towards the defect's site, and two S have formed a bond of 2.17 Å.", "With self-interaction taken out, the study in r²SCAN traps a hole 0.71 eV from the valence-band top, at a charge of 0. Methods can differ by half an eV or more on such a carrier, even on one structure.", "Another form of this crystal is 4 meV per atom lower, so this one may be unstable to a distortion that this supercell can't hold."]}, "run_times": {"this_property": ["Our DFT code, r²SCAN DFPT permittivity and Born charges with their ground state (12 atoms, 4×4×4 k-mesh, further k-points of its own for the field's response): 22 s on 4 vCPUs (AMD EPYC 9R45).", "Our DFT code, RPA@r²SCAN dielectric matrix at one q-point with its ground state (12 atoms, 4 k-points, 1,187 empty bands, 150 eV screening cutoff): 24 s on 16 vCPUs (AMD EPYC).", "Our DFT code, DD-RSH-CAM single point (12 atoms, 3×3×3 k-mesh): 17 s on 16 vCPUs (AMD EPYC).", "Our DFT code, DD-RSH-CAM's screened stand-in single point with band energies (12 atoms, 3×3×3 k-mesh, bands at 1 k-point): 29 s on 16 vCPUs (AMD EPYC).", "Our DFT code, HSE06 single point (12 atoms, 3×3×3 k-mesh): 15 s on 16 vCPUs (AMD EPYC).", "Our DFT code, HSE06 single point with band energies (12 atoms, 3×3×3 k-mesh, bands at 1 k-point): 16 s on 16 vCPUs (AMD EPYC).", "Our DFT code, r²SCAN single point with band energies (12 atoms, 4×4×4 k-mesh, bands at 4 k-points): 7 s on 4 vCPUs (Intel Xeon 6975P-C).", "Our DFT code, r²SCAN DFPT Γ-point phonons, permittivity and Born charges with their ground state (12 atoms, 4×4×4 k-mesh, further k-points of its own for the field's response): 62 s on 4 vCPUs (Intel Xeon 6975P-C).", "pydefect, finite-size charge corrections, 18 runs: 2 to 4 s each on 4 vCPUs, summing to 43 s.", "Its runs, timed or not, include those on the perfect crystal, and the semilocal search for the defect's structures."]}}